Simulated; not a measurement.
{"material": "amorphous SiO₂/largely crystalline HfO₂ with an oxide layer of 50% B and 50% Mg", "family": "dipole layers between amorphous silica and largely crystalline hafnia", "design": {"dopant": "Mg", "codopant": "B", "share": 50}, "added_cations_1e14_per_cm2": {"B": 3.63, "Mg": 3.63}, "method": "Learned potentials made this structure. NEP89 quenched the two films, and PET-MAD relaxed them, and then, with every mass set to 25 u, melted the middle of the stack at 5000 K, held it at 3200 K for 4.5 ps, cooled it to 1400 K in 9 ps and then to 100 K, and relaxed it. r²SCAN at 500 eV (PAW, Γ point, dipole correction) then relaxed it for up to 12 steps, towards 0.12 eV/Å. Atoms tagged 0 stayed where the potentials put them, and those tagged 2 moved as one body. The undoped stacks' and crystalline oxides' values were calculated beforehand in the DFT code, with the same PAW files. A threshold shift is the vacuum step of a blank, which is the same stack with a layer of HfO₂, less this stack's.", "check_against_measurements": "This method missed its check: for six elements, differences between mean shifts were 0.32 V off, where 0.25 was allowed and predicting no change gives 0.44. That supports a large change's direction, and not its size. The other quantities are unchecked.", "limits": "There is no silicon channel, gate metal or fixed charge, and the layer was put at the interface by hand. The potentials have no explicit long-range electrostatics. PET-MAD's energies favour large dipoles more than r²SCAN's do, so it probably exaggerates differences between layers. The slab's free faces can set its gap. The melt's height is fixed by an assumed volume for each oxide, which the added thickness mostly repeats.", "note": "This is one small glass. Its step scatters from glass to glass by 0.6 to 1.2 V, depending on the layer, so only the mean of many is a prediction. A state's shares are as the DFT code divides it among the atoms, and another division would give other shares.", "zero_of_the_shifts": "The blank only adds HfO₂ to HfO₂, which should shift nothing, yet its vacuum step lies 0.26 ± 0.05 V from that of the stack with no layer, for an unknown cause. So the zero of these shifts is unsure by about that much, and those from the blank were mostly more negative than the measured ones. This layer's mean shift is negative from the blank and positive from the stack with no layer, so the calculation doesn't show which way it moves a threshold.", "threshold_shift_of_all_cells_V": {"mean": -0.23, "standard_error": 0.079, "cells": 127, "mean_from_the_stack_with_no_layer": 0.039}, "r2SCAN": {"vacuum_step_hafnia_less_silica_eV": -1.729, "slab_gap_eV": 3.71, "highest_filled_state_shares": {"Si": 0.0, "O": 0.94, "Hf": 0.01, "Mg": 0.02, "B": 0.03}, "lowest_empty_state_shares": {"Si": 0.0, "O": 0.42, "Hf": 0.58, "Mg": 0.0, "B": 0.0}, "threshold_shift_V": -0.575, "largest_force_left_eV_per_angstrom": 0.074, "dopants": {"B": {"effective_coordination_number": 3.19, "oxygen_bond_angstrom": 1.403, "share_of_its_oxygens_on_Si": 0.25, "share_of_its_oxygens_on_Hf": 0.58}, "Mg": {"effective_coordination_number": 4.3, "oxygen_bond_angstrom": 2.067, "share_of_its_oxygens_on_Si": 0.61, "share_of_its_oxygens_on_Hf": 0.72}}, "Si_O_Si_bridges": 40, "oxygens_on_one_Si": 16, "O_O_bonds": 0}, "structure_from_the_learned_potentials": {"cell_angstrom": [10.5, 10.5, 28.0], "elements": "Si O Si Si Si O O Si O O Si O O O O O Si O Si O O O O Si O Si Si O O O O Si O O O Si Si Si O O O Si Si Si Si O Si O O O O O O Si O O Si O O O O O O O O O Si O O Si O O Hf Hf O O O O Hf O Hf O O O O O O O Hf O O O O Hf Hf O O O Hf Hf O O Hf Hf O O O Hf O O O O O O O Hf Hf O Hf O O O O O O O O Hf O Hf O Hf Hf O O Hf O Hf O Hf O Hf Hf O O O Mg B Mg Mg O O O O B O O B B O Mg O", "tags": "000101000001100001110101011000110100001110110110101011000011010011101011212221211122111211212222122122212211221122212211112211121211211221221111111111111111111111", "positions_angstrom": [[4.517, 4.554, 6.016], [3.075, 4.313, 6.709], [4.161, 9.939, 6.033], [8.454, 7.139, 11.885], [8.043, 7.101, 6.099], [4.197, 0.984, 10.074], [4.951, 3.144, 5.359], [3.866, 0.668, 8.514], [1.1, 3.578, 8.376], [8.564, 9.489, 8.464], [5.426, 1.963, 6.376], [0.204, 1.917, 11.924], [9.181, 0.449, 13.175], [9.339, 2.092, 8.104], [1.422, 2.11, 6.269], [8.844, 5.83, 5.502], [1.598, 0.598, 6.849], [8.672, 8.217, 15.114], [4.752, 2.187, 11.028], [9.761, 10.294, 10.62], [9.036, 8.365, 6.161], [6.013, 4.738, 12.206], [6.899, 2.22, 6.942], [7.423, 4.4, 16.992], [2.257, 0.732, 8.328], [5.299, 5.027, 10.794], [9.107, 9.021, 9.903], [7.51, 6.721, 7.596], [4.508, 1.939, 7.73], [8.569, 0.456, 6.207], [2.065, 7.664, 10.873], [0.525, 7.164, 10.866], [5.689, 4.797, 7.123], [3.841, 0.424, 13.631], [2.621, 10.382, 5.814], [6.006, 6.187, 7.895], [9.541, 4.578, 6.218], [8.461, 1.982, 6.723], [3.898, 5.765, 11.396], [5.781, 5.944, 9.516], [10.261, 7.88, 9.631], [9.264, 9.726, 6.997], [4.804, 1.631, 13.336], [3.15, 7.126, 11.924], [1.624, 3.633, 6.823], [5.828, 1.421, 12.04], [10.386, 0.326, 12.009], [5.227, 0.574, 5.561], [7.693, 6.702, 13.219], [0.638, 4.596, 5.958], [3.942, 2.765, 12.423], [5.017, 7.252, 7.174], [10.057, 7.475, 12.168], [4.764, 8.176, 14.021], [9.304, 4.631, 7.851], [4.519, 5.859, 5.025], [5.155, 7.275, 5.548], [0.322, 10.137, 7.042], [8.464, 5.787, 10.959], [6.226, 8.881, 14.214], [6.736, 7.377, 5.164], [7.972, 8.374, 10.922], [4.384, 8.617, 5.126], [4.37, 9.854, 7.673], [0.558, 5.527, 10.845], [9.546, 3.501, 10.241], [9.679, 4.74, 11.232], [8.979, 3.137, 5.701], [4.182, 8.239, 12.466], [10.008, 3.449, 8.736], [5.001, 3.533, 10.163], [9.439, 4.224, 12.748], [3.812, 2.93, 21.455], [2.121, 7.102, 18.782], [9.055, 1.519, 20.97], [3.814, 1.558, 22.929], [2.064, 4.048, 21.153], [5.108, 6.596, 14.369], [0.313, 2.933, 21.45], [7.15, 2.99, 19.394], [5.655, 1.666, 18.878], [3.966, 2.775, 19.319], [5.56, 1.519, 20.969], [3.809, 6.817, 22.9], [0.346, 2.903, 19.356], [0.237, 7.721, 19.368], [7.09, 8.013, 19.277], [2.067, 9.304, 21.141], [5.472, 6.788, 18.726], [1.125, 1.413, 14.301], [7.312, 4.378, 22.973], [10.288, 10.237, 15.725], [3.808, 4.375, 22.975], [0.315, 8.188, 21.421], [5.56, 5.526, 22.539], [9.06, 4.045, 21.158], [1.146, 9.954, 12.484], [3.818, 9.614, 22.959], [9.065, 0.263, 22.547], [10.35, 8.249, 16.323], [5.56, 4.046, 21.163], [0.314, 4.378, 22.968], [7.315, 8.184, 21.425], [8.981, 2.249, 18.867], [0.311, 6.818, 22.893], [5.558, 6.773, 20.947], [2.24, 3.016, 17.11], [9.568, 6.072, 18.91], [5.569, 9.302, 21.144], [2.064, 6.777, 20.943], [0.867, 5.874, 14.977], [7.847, 0.155, 16.131], [7.309, 1.56, 22.93], [0.316, 9.615, 22.959], [0.314, 1.559, 22.92], [7.121, 9.511, 17.79], [3.816, 8.185, 21.423], [7.309, 6.818, 22.902], [9.899, 2.415, 13.655], [3.888, 8.108, 19.174], [0.903, 5.4, 18.561], [9.219, 9.503, 17.636], [9.056, 6.774, 20.944], [7.319, 9.615, 22.964], [8.812, 4.183, 17.869], [6.781, 2.896, 16.586], [5.22, 0.001, 17.835], [2.064, 5.526, 22.532], [9.152, 6.854, 17.249], [7.309, 2.932, 21.456], [3.536, 5.567, 18.6], [7.033, 7.135, 15.202], [9.062, 5.526, 22.534], [1.097, 8.162, 14.565], [6.007, 7.835, 16.959], [5.567, 0.264, 22.548], [2.068, 1.521, 20.968], [2.292, 3.869, 18.776], [9.064, 9.303, 21.142], [2.067, 0.264, 22.545], [7.5, 0.647, 18.891], [1.074, 1.709, 16.252], [2.138, 10.09, 14.237], [1.798, 8.153, 17.174], [9.693, 1.423, 17.19], [7.48, 5.156, 15.531], [3.616, 9.404, 16.96], [6.791, 2.529, 15.202], [3.972, 4.844, 13.417], [7.565, 4.657, 13.419], [2.352, 6.561, 13.241], [3.672, 8.764, 15.044], [7.866, 2.73, 14.393], [0.283, 3.56, 15.214], [9.224, 0.088, 16.642], [5.555, 2.182, 14.677], [2.398, 0.26, 16.245], [1.443, 6.885, 14.251], [1.294, 4.502, 14.879], [6.437, 5.24, 17.961], [7.988, 9.901, 14.302], [2.506, 4.184, 14.477]]}, "structure_after_r2SCAN": {"cell_angstrom": [10.5, 10.5, 28.0], "elements": "Si O Si Si Si O O Si O O Si O O O O O Si O Si O O O O Si O Si Si O O O O Si O O O Si Si Si O O O Si Si Si Si O Si O O O O O O Si O O Si O O O O O O O O O Si O O Si O O Hf Hf O O O O Hf O Hf O O O O O O O Hf O O O O Hf Hf O O O Hf Hf O O Hf Hf O O O Hf O O O O O O O Hf Hf O Hf O O O O O O O O Hf O Hf O Hf Hf O O Hf O Hf O Hf O Hf Hf O O O Mg B Mg Mg O O O O B O O B B O Mg O", "tags": "000101000001100001110101011000110100001110110110101011000011010011101011212221211122111211212222122122212211221122212211112211121211211221221111111111111111111111", "positions_angstrom": [[4.517, 4.554, 6.016], [3.075, 4.313, 6.709], [4.161, 9.939, 6.033], [8.672, 7.224, 11.849], [8.043, 7.101, 6.099], [4.234, 1.01, 10.067], [4.951, 3.144, 5.359], [3.866, 0.668, 8.514], [1.1, 3.578, 8.376], [8.564, 9.489, 8.464], [5.426, 1.963, 6.376], [0.461, 2.033, 11.818], [9.438, 0.57, 13.074], [9.339, 2.092, 8.104], [1.422, 2.11, 6.269], [8.844, 5.83, 5.502], [1.598, 0.598, 6.849], [8.908, 8.347, 15.035], [4.868, 2.211, 10.975], [9.961, 10.407, 10.518], [9.036, 8.365, 6.161], [6.205, 4.774, 12.175], [6.899, 2.22, 6.942], [7.687, 4.517, 16.905], [2.257, 0.732, 8.328], [5.44, 5.037, 10.782], [9.259, 9.118, 9.871], [7.51, 6.721, 7.596], [4.508, 1.939, 7.73], [8.569, 0.456, 6.207], [2.262, 7.68, 10.777], [0.711, 7.218, 10.756], [5.689, 4.797, 7.123], [4.114, 0.468, 13.58], [2.621, 10.382, 5.814], [6.006, 6.187, 7.895], [9.541, 4.578, 6.218], [8.461, 1.982, 6.723], [4.062, 5.778, 11.404], [5.854, 5.978, 9.511], [10.421, 7.987, 9.568], [9.264, 9.726, 6.997], [5.044, 1.695, 13.266], [3.337, 7.174, 11.858], [1.624, 3.633, 6.823], [6.015, 1.477, 11.93], [10.625, 0.443, 11.896], [5.227, 0.574, 5.561], [7.925, 6.766, 13.176], [0.638, 4.596, 5.958], [4.116, 2.796, 12.393], [5.017, 7.252, 7.174], [10.29, 7.51, 12.094], [4.999, 8.253, 13.916], [9.304, 4.631, 7.851], [4.519, 5.859, 5.025], [5.155, 7.275, 5.548], [0.322, 10.137, 7.042], [8.626, 5.895, 10.895], [6.464, 8.96, 14.095], [6.736, 7.377, 5.164], [8.181, 8.498, 10.959], [4.384, 8.617, 5.126], [4.37, 9.854, 7.673], [0.698, 5.58, 10.682], [9.56, 3.544, 10.243], [9.827, 4.828, 11.148], [8.979, 3.137, 5.701], [4.388, 8.289, 12.368], [10.008, 3.449, 8.736], [5.138, 3.557, 10.125], [9.68, 4.355, 12.688], [4.102, 3.08, 21.341], [2.405, 7.23, 18.664], [9.346, 1.669, 20.856], [4.104, 1.707, 22.815], [2.355, 4.198, 21.039], [5.354, 6.68, 14.286], [0.604, 3.083, 21.336], [7.436, 3.13, 19.285], [5.94, 1.82, 18.759], [4.258, 2.927, 19.214], [5.851, 1.669, 20.855], [4.1, 6.967, 22.786], [0.632, 3.04, 19.243], [0.521, 7.854, 19.251], [7.373, 8.163, 19.17], [2.357, 9.454, 21.027], [5.745, 6.931, 18.624], [1.401, 1.53, 14.203], [7.603, 4.528, 22.86], [10.576, 10.356, 15.619], [4.099, 4.525, 22.861], [0.606, 8.337, 21.307], [5.851, 5.676, 22.425], [9.351, 4.194, 21.044], [1.385, 10.067, 12.374], [4.109, 9.763, 22.845], [9.356, 0.413, 22.433], [10.602, 8.376, 16.247], [5.851, 4.195, 21.049], [0.605, 4.528, 22.854], [7.606, 8.334, 21.311], [9.269, 2.379, 18.753], [0.602, 6.967, 22.779], [5.848, 6.922, 20.833], [2.534, 3.123, 17.016], [9.857, 6.207, 18.815], [5.86, 9.452, 21.03], [2.355, 6.927, 20.829], [1.112, 5.998, 14.956], [8.131, 0.284, 16.009], [7.6, 1.709, 22.816], [0.607, 9.765, 22.845], [0.605, 1.708, 22.806], [7.404, 9.658, 17.682], [4.107, 8.335, 21.309], [7.6, 6.968, 22.788], [10.173, 2.535, 13.553], [4.167, 8.252, 19.063], [1.185, 5.534, 18.446], [9.496, 9.645, 17.536], [9.347, 6.924, 20.83], [7.609, 9.764, 22.85], [9.085, 4.302, 17.757], [7.036, 3.012, 16.5], [5.508, 0.147, 17.722], [2.354, 5.676, 22.418], [9.412, 6.974, 17.162], [7.6, 3.081, 21.342], [3.828, 5.705, 18.489], [7.288, 7.245, 15.129], [9.352, 5.675, 22.42], [1.319, 8.277, 14.476], [6.268, 7.981, 16.867], [5.858, 0.413, 22.434], [2.359, 1.671, 20.854], [2.575, 3.999, 18.662], [9.355, 9.452, 21.028], [2.358, 0.413, 22.431], [7.779, 0.79, 18.78], [1.363, 1.82, 16.153], [2.371, 10.182, 14.141], [2.06, 8.274, 17.062], [9.971, 1.544, 17.081], [7.728, 5.263, 15.447], [3.911, 9.526, 16.844], [7.056, 2.625, 15.118], [4.248, 4.96, 13.43], [7.789, 4.737, 13.361], [2.542, 6.654, 13.181], [3.904, 8.825, 14.944], [8.132, 2.83, 14.315], [0.545, 3.677, 15.121], [9.507, 0.225, 16.527], [5.826, 2.265, 14.583], [2.676, 0.372, 16.143], [1.663, 6.994, 14.194], [1.554, 4.63, 14.848], [6.719, 5.38, 17.868], [8.232, 10.01, 14.188], [2.789, 4.333, 14.499]]}, "run_times": ["melt and quench of 2 cells with the learned potential PET-MAD, 64 runs (162 atoms): 2,674 to 4,575 s each on 4 vCPUs (AMD EPYC, Intel Xeon).", "r²SCAN relaxation, 128 runs (162 atoms): 99 to 1,332 s each on 16 vCPUs (AMD EPYC, Intel Xeon).", "HSE06 single point, 4 runs (162 atoms): 365 to 832 s each on 16 vCPUs (AMD EPYC, Intel Xeon)."]}